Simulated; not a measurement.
{"formula": "ZnWO4", "space_group": "P2/c", "property": "a first look at the phonon spectrum and its stability", "method": {"name": "harmonic phonons in a learned potential, starting from the crystal as relaxed in r²SCAN", "program": "the learned potential PET-OMAD", "settings": {"potential": "PET-OMAD"}, "run_in": "PET-OMAD", "by_quantity": ["standard entropy: PET-OMAD, harmonic, on a structure that the potential relaxed and DFT didn't, at 298 K", "heat capacity: PET-OMAD, harmonic, at constant volume, on a structure that the potential relaxed and DFT didn't, at 298 K", "highest phonon at Γ without LO–TO splitting: PET-OMAD, harmonic, on a structure that the potential relaxed and DFT didn't"], "in_general": "The potential, and not DFT, relaxes the crystal. Force constants come from moving each atom in a supercell. A potential has no electric fields or spins, so the LO–TO splitting is missing. In PET-MAD, 14 of 217 non-magnetic crystals known at room temperature have imaginary modes, and nine in ten of the stable ones' entropies lie within 8% of measured ones (CRC Handbook; Robie and Hemingway, 1995). The potential gives the forces, and no DFT is run. Our own scripts relax the crystal, and find the force constants and frequencies at the calculated wavevectors. phonopy interpolates, and the scripts sum over its modes."}, "notes": ["Dispersion: every mode's frequency in cm⁻¹ along three lines from Γ, in the reciprocal axes of the conventional cell, up to the wave that doubles the primitive cell. A point with * is interpolated."], "caution": "Some of these results are doubtful; see the notes after them.", "structure": {"cell": {"a": 4.675, "b": 5.725, "c": 4.912, "beta": 90.57}, "sites": [["Zn", "2e", 0, 0.1797, 0.25], ["W", "2f", 0.5, 0.683, 0.25], ["O", "4g", 0.2438, 0.124, 0.5969], ["O", "4g", 0.2832, 0.394, 0.0635]], "relaxed_in": "r²SCAN", "starting_structure": "a measured one from the Crystallography Open Database"}, "values": {"has_no_imaginary_phonon_by_a_learned_potential": true, "lowest_optical_phonon_at_Γ_(negative_if_imaginary)_by_a_learned_potential_in_cm⁻¹": 88, "highest_phonon_at_Γ_without_the_LO_shift_by_a_learned_potential_in_cm⁻¹": 876, "lowest_phonon_among_the_waves_that_double_the_cell_(negative_if_imaginary)_by_a_learned_potential_in_cm⁻¹": 46, "most_imaginary_phonon_(negative_or_0_if_there_is_none)_by_a_learned_potential_in_cm⁻¹": 0, "top_of_the_phonon_spectrum_by_a_learned_potential_in_cm⁻¹": 887, "mean_phonon_frequency_by_a_learned_potential_in_cm⁻¹": 365, "ratio_of_the_lowest_phonon_gap's_upper_edge_to_its_lower_(1_if_there_is_no_gap)_by_a_learned_potential": 1, "zero-point_energy_by_a_learned_potential_in_meV_per_atom": 68.0, "vibrational_entropy_at_298_K_by_a_learned_potential_in_J/(K·mol_of_atoms)": 20.3, "harmonic_heat_capacity_at_298_K_by_a_learned_potential_in_J/(K·mol_of_atoms)": 18.9}, "notes_on_the_results": {"notes": ["Harmonic phonons in the learned potential PET-OMAD, which learned PBEsol, from moving each atom in a supercell at least 13 Å across. The potential itself relaxed the crystal, to 10.94 Å³ per atom, and every value here is for that structure, which DFT didn't relax. The potential has no electric fields, so a polar insulator's LO–TO splitting is missing, and the top of its spectrum may be too low.", "Stability: no mode is imaginary at the wavevectors that were calculated. Between them the interpolation dips to 21i cm⁻¹ in a few modes, which is probably its own error.", "At Γ the optical modes are at 88, 116, 138, 146, 152, 163, 170, 172, 189, 236, 253, 255, 261, 271, 294, 303, 324, 325, 351, 376, 416, 443, 492, 497, 525, 545, 649, 651, 690, 745, 771, 834 and 876 cm⁻¹. The whole spectrum's top is 887 cm⁻¹.", "On the zone's boundary, where a wave doubles the cell, the lowest mode at each point is 46 cm⁻¹ at q = (0, 1/2, 0), 68 cm⁻¹ at q = (1/2, 0, 0), 75 cm⁻¹ at q = (1/2, 1/2, 0), 83 cm⁻¹ at q = (0, 0, 1/2), 85 cm⁻¹ at q = (1/2, 0, 1/2), 88 cm⁻¹ at q = (1/2, 1/2, 1/2) and 89 cm⁻¹ at q = (0, 1/2, 1/2). The softest has 69% of its kinetic energy on W and 23% on Zn, and moves the atoms mostly along a. Here q is in the reciprocal axes of the conventional cell.", "The spectrum has no gap wider than 6 cm⁻¹.", "The mean frequency is 365 cm⁻¹. By element it is 161 for Zn, 189 for W and 461 for O. At 298 K the root-mean-square displacement along one axis, averaged over all directions, is 0.106 Å for Zn, 0.091 Å for W and 0.104 Å for O. No displacement here counts as a value, and each may be far off, since they rest on the longest waves, which the interpolation makes too soft.", "The zero-point energy is 68.0 meV per atom, and the vibrational free energy, with it, is 39 meV per atom at 298 K, −50 at 600 K and −223 at 1000 K. At 298 K the entropy is 20.3 and the heat capacity at constant volume 18.9 J/(K·mol of atoms), which is 76% of 3R. These leave out anharmonicity, thermal expansion and any part of the electrons or spins.", "Along (ζ, 0, 0), ζ = 0: 0 (×3), 88, 116, 138, 146, 152, 163, 170, 172, 189, 236, 253, 255, 261, 271, 294, 303, 324, 325, 351, 376, 416, 443, 492, 497, 525, 545, 649, 651, 690, 745, 771, 834, 876; ζ = 1/4*: 26, 58, 91, 93, 125, 134, 158, 160, 175, 176, 180, 191, 224, 252, 252, 273, 278, 285, 287, 325, 331, 373, 376, 419, 443, 468, 497, 531, 583, 654, 675, 678, 744, 797, 849, 875; ζ = 1/2: 68, 72, 76, 125, 127, 131, 153, 160, 172, 183, 187, 196, 225, 231, 249, 260, 265, 270, 303, 325, 327, 386, 391, 414, 434, 441, 493, 534, 607, 661, 666, 681, 719, 847, 852, 874.", "Along (0, ζ, 0), ζ = 0: as above; ζ = 1/4*: 13, 36, 69, 83, 121, 125, 155, 162, 162, 176, 182, 184, 240, 252, 255, 262, 284, 288, 296, 335, 345, 361, 377, 417, 430, 487, 515, 528, 550, 653, 685, 699, 741, 769, 845, 884; ζ = 1/2: 46, 55, 78, 109, 111, 144, 155, 157, 164, 164, 184, 185, 240, 250, 260, 267, 273, 289, 318, 331, 357, 361, 387, 418, 419, 480, 524, 531, 554, 654, 695, 738, 742, 764, 864, 887.", "Along (0, 0, ζ), ζ = 0: as above; ζ = 1/4*: 11, 42, 85, 102, 113, 118, 138, 151, 164, 175, 190, 202, 237, 245, 256, 262, 270, 302, 313, 328, 339, 344, 376, 413, 445, 478, 502, 524, 627, 642, 665, 688, 760, 778, 850, 865; ζ = 1/2: 83 (×2), 99 (×2), 122 (×2), 159 (×2), 175 (×2), 197 (×2), 226 (×2), 246 (×2), 288 (×2), 323 (×2), 342 (×2), 400 (×2), 456 (×2), 516 (×2), 650 (×2), 688 (×2), 797 (×2), 856 (×2)."], "on_the_method": {"caveats": ["Stability: no mode is imaginary at the wavevectors that were calculated. Between them the interpolation dips to 21i cm⁻¹ in a few modes, which is probably its own error."]}}, "run_times": {"this_calculation": ["The learned potential PET-OMAD, relaxation, and finite-displacement phonons in a supercell (192 atoms, 72 displacements): 50 s on 4 vCPUs (AMD EPYC).", "phonopy, phonon spectrum and thermal properties from given force constants (12 atoms): 2 s on 4 vCPUs (AMD EPYC).", "phonopy, phonon dispersion from given force constants (12 atoms): 2 s on 4 vCPUs (AMD EPYC).", "Together these used 3.6 vCPU-minutes."]}}